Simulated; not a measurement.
{"material": "Nb₃Ga₂ on N-terminated diamond(110)", "family": "contacts to diamond", "design": {"semiconductor": "diamond", "face": "(110)", "contact": "Nb3Ga2", "termination": "N"}, "name": "Nb₃Ga₂ on N-terminated diamond(110)", "semiconductor": "diamond", "semiconductor_face": "(110)", "contact": "Nb3Ga2", "contact_structure": "relaxed from COD 1523839", "contact_space_group": "P4/mbm", "spin": "none, so any magnetic order is left out", "terminating_element": "N", "segregated_element": null, "method": "Periodic cells of alternating semiconductor and contact, each with two interfaces and its own orientation of the contact, which takes the strain. The learned potential PET-MAD chose each cell's endings and arrangement. Our DFT code then relaxed all but the semiconductor's middle in r²SCAN (PAW, 480 eV). A barrier joins r²SCAN's Fermi level to the bulk's HSE06 band edges through the electrostatic potential in that middle, with spin–orbit coupling in the valence edge. It and the interface energy are means of the cell's two interfaces. The interface energy is against the bulk semiconductor and the strained contact, whose strain energy is the learned potential's, at the chemical potentials given, which are in the middle of any range that is left free, and against the pure element for any added atoms. That with no reservoir has each cell at the potentials that favour it least, of those that the two crystals allow. A relaxation has settled once its forces are under 0.12 eV/Å and the next step promises under 0.03 eV, or once they are under 0.35 eV/Å and two steps have gained under 0.03 eV.", "check_against_measurements": {"summary": "This method failed its comparison with measurements on such contacts. Against published hole barriers of 38 contacts on bare or terminated diamond, it was 0.62 eV off (root mean square), and 0.31 eV too high on average. The difference between two contacts or terminations was 0.66 eV off, which ties with the 0.67 eV of predicting none. Compounds and interface energies are unchecked. That comparison came before terminated faces were made to keep their order, and a rerun of most of those cases was no better. The calculated gap is 5.30 eV, against a measured 5.47 (as quoted by Baumann and Nemanich, Journal of Applied Physics 83, 2072, 1998). So these values are this method's, and aren't known to be a real contact's.", "properties": {}}, "notes": ["with one cell, the barrier is that of the arrangement found, and another search could give a different one", "every interface is clean and at 0 K; the search lets the outer 3 to 4 Å of each crystal mix, which for a reactive metal can take up most or all of the contact, as that may be only 11 Å thick", "the search is short and can miss the lowest arrangement, and the barriers have no image lowering or band bending", "the k-mesh is shifted to leave out the zone's centre, so states at a band's very edge aren't sampled; a negative barrier means that the Fermi level lies in the band, and its size is rough", "VASP supplied the band edges' small steps from the k-mesh to the true extrema, and the spin–orbit shift", "each face has one terminating atom for each of its outer atoms, and the search favoured arrangements that keep that layer on it under the contact"], "electron_barrier_eV": 2.88, "hole_barrier_eV": 2.42, "hse06_band_gap_eV": 5.3, "interface_energy_J_per_m2": 5.91, "interface_energy_with_no_reservoir_J_per_m2": 5.96, "values_are": "means over the cells", "cells_without_a_result": 0, "barrier_standard_error_eV": 0.17, "barrier_standard_error_is": "from the 0.17 eV by which such a contact's cells usually scatter", "chemical_potentials_against_the_elements_eV": {"C": 0.0, "Nb": -0.37, "Ga": -0.56}, "cells": [{"contact_face": "(101)", "contact_strains_percent": [3.1, -2.5], "area_angstrom2": 53.8, "formula": "C168Ga16N24Nb25", "electron_barrier_eV": 2.88, "hole_barrier_eV": 2.42, "interface_energy_J_per_m2": 5.91, "k_mesh": [4, 4, 1], "largest_force_eV_per_angstrom": 0.331, "relaxation_settled": true, "thickest_mixed_layer_angstrom": 0.0, "contact_atoms": 41, "contact_atoms_over_3.6_angstrom_from_the_semiconductors": 32, "structure_from_the_learned_potential": {"lattice_angstrom": [[0.0, 7.121, 0.0], [-7.553, 0.0, 0.0], [-3.799, 0.683, 33.815]], "species": ["Nb", "Ga", "Nb", "Nb", "Ga", "Nb", "Ga", "Nb", "Nb", "Ga", "Nb", "N", "N", "N", "N", "N", "N", "N", "N", "N", "N", "N", "N", "C", "C", "C", "C", "C", "C", "C", "C", "C", "C", "C", "C", "C", "C", "C", "C", "C", "C", "C", "C", "C", "C", "C", "C", "C", "C", "C", "C", "C", "C", "C", "C", "C", "C", "C", "C", "C", "C", "C", "C", "C", "C", "C", "C", "C", "C", "C", "C", "C", "C", "C", "C", "C", "C", "C", "C", "C", "C", "C", "C", "C", "C", "C", "C", "C", "C", "C", "C", "C", "C", "C", "C", "C", "C", "C", "C", "C", "C", "C", "C", "C", "C", "C", "C", "C", "C", "C", "C", "C", "C", "C", "C", "C", "C", "C", "C", "C", "C", "C", "C", "C", "C", "C", "C", "C", "C", "C", "C", "C", "C", "C", "C", "C", "C", "C", "C", "C", "C", "C", "C", "C", "C", "C", "C", "C", "C", "C", "C", "C", "C", "C", "C", "C", "C", "C", "C", "C", "C", "C", "C", "C", "C", "C", "C", "C", "C", "C", "C", "C", "C", "C", "C", "C", "C", "C", "C", "C", "C", "C", "C", "C", "C", "C", "C", "C", "C", "C", "C", "N", "N", "N", "N", "N", "N", "N", "N", "N", "N", "N", "N", "Nb", "Ga", "Nb", "Nb", "Ga", "Nb", "Ga", "Nb", "Nb", "Ga", "Nb", "Ga", "Nb", "Nb", "Ga", "Nb", "Ga", "Nb", "Nb", "Ga", "Nb", "Ga", "Nb", "Nb", "Ga", "Nb", "Ga", "Nb", "Nb", "Ga"], "cartesian_positions_angstrom": [[-2.644, 6.841, -13.849], [-1.918, 2.335, -13.415], [-5.364, 5.59, -13.254], [-4.597, 2.144, -13.05], [-0.416, 5.995, -12.547], [-7.159, 3.328, -12.447], [-6.376, 0.68, -11.873], [-2.26, 4.35, -11.549], [-3.904, 6.597, -10.944], [-4.89, 3.814, -10.937], [-2.114, 1.457, -10.863], [-2.562, 3.363, -9.883], [-3.708, 1.087, -9.71], [-2.132, 6.478, -9.542], [-1.129, 5.486, -9.426], [-4.224, 5.208, -9.426], [-5.202, 2.758, -9.33], [-7.525, 2.605, -9.323], [-6.246, 1.846, -9.307], [-7.487, 6.252, -9.306], [-0.974, 1.653, -9.291], [-5.24, 6.126, -9.266], [-6.414, 5.347, -9.268], [-2.555, 3.697, -8.436], [-3.742, 0.761, -8.313], [-1.263, 4.517, -8.232], [-3.871, 4.471, -8.227], [-2.413, 7.105, -8.208], [-0.033, 3.566, -8.153], [-5.057, 7.08, -8.135], [-5.113, 3.555, -8.134], [-6.265, 0.905, -8.128], [-1.163, 0.887, -8.102], [-7.501, 7.11, -8.096], [-6.356, 4.457, -8.088], [-2.528, 2.674, -7.046], [-3.77, 1.778, -7.028], [-2.501, 6.213, -6.955], [-3.797, 5.346, -6.951], [-1.253, 5.34, -6.918], [-5.046, 2.663, -6.917], [-1.252, 1.797, -6.908], [-0.014, 2.689, -6.884], [-6.294, 1.783, -6.884], [-5.053, 6.23, -6.881], [-7.535, 6.229, -6.869], [-6.308, 5.33, -6.852], [-2.526, 3.563, -5.713], [-3.764, 0.894, -5.7], [-3.776, 4.447, -5.682], [-2.518, 0.001, -5.682], [-1.266, 4.442, -5.67], [-5.033, 3.556, -5.651], [-5.027, 0.007, -5.648], [-1.269, 0.897, -5.647], [-0.006, 3.564, -5.633], [-6.294, 0.89, -5.64], [-7.558, 0.008, -5.636], [-6.299, 4.444, -5.623], [-3.776, 1.782, -4.421], [-2.524, 2.666, -4.424], [-3.773, 5.341, -4.41], [-2.516, 6.228, -4.411], [-1.257, 5.34, -4.406], [-5.033, 2.669, -4.399], [-1.265, 1.782, -4.399], [-5.027, 6.235, -4.394], [-0.003, 2.667, -4.391], [0.001, 6.236, -4.393], [-6.295, 1.778, -4.393], [-6.29, 5.343, -4.383], [0.0, 0.0, -3.147], [-1.259, 4.451, -3.147], [0.0, 3.561, -3.147], [-1.259, 0.89, -3.147], [-5.036, 0.0, -3.147], [-6.294, 4.451, -3.147], [-5.036, 3.561, -3.147], [-6.294, 0.89, -3.147], [-2.518, 0.0, -3.147], [-3.777, 4.451, -3.147], [-2.518, 3.561, -3.147], [-3.777, 0.89, -3.147], [-6.294, 1.78, -1.888], [0.0, 6.231, -1.888], [-6.294, 5.341, -1.888], [0.0, 2.67, -1.888], [-3.777, 1.78, -1.888], [-5.036, 6.231, -1.888], [-3.777, 5.341, -1.888], [-5.036, 2.67, -1.888], [-1.259, 1.78, -1.888], [-2.518, 6.231, -1.888], [-1.259, 5.341, -1.888], [-2.518, 2.67, -1.888], [-5.036, 3.561, -0.629], [-6.294, 0.89, -0.629], [-5.036, 0.0, -0.629], [-6.294, 4.451, -0.629], [-2.518, 3.561, -0.629], [-3.777, 0.89, -0.629], [-2.518, 0.0, -0.629], [-3.777, 4.451, -0.629], [0.0, 3.561, -0.629], [-1.259, 0.89, -0.629], [0.0, 0.0, -0.629], [-1.259, 4.451, -0.629], [-3.777, 5.341, 0.629], [-5.036, 2.67, 0.629], [-3.777, 1.78, 0.629], [-5.036, 6.231, 0.629], [-1.259, 5.341, 0.629], [-2.518, 2.67, 0.629], [-1.259, 1.78, 0.629], [-2.518, 6.231, 0.629], [-6.294, 5.341, 0.629], [-7.553, 2.67, 0.629], [-6.294, 1.78, 0.629], [-7.553, 6.231, 0.629], [-2.518, 0.0, 1.888], [-3.777, 4.451, 1.888], [-2.518, 3.561, 1.888], [-3.777, 0.89, 1.888], [0.0, 0.0, 1.888], [-1.259, 4.451, 1.888], [0.0, 3.561, 1.888], [-1.259, 0.89, 1.888], [-5.036, 0.0, 1.888], [-6.294, 4.451, 1.888], [-5.036, 3.561, 1.888], [-6.294, 0.89, 1.888], [-1.259, 1.78, 3.147], [-2.518, 6.231, 3.147], [-1.259, 5.341, 3.147], [-2.518, 2.67, 3.147], [-6.294, 1.78, 3.147], [-7.553, 6.231, 3.147], [-6.294, 5.341, 3.147], [-7.553, 2.67, 3.147], [-3.777, 1.78, 3.147], [-5.036, 6.231, 3.147], [-3.777, 5.341, 3.147], [-5.036, 2.67, 3.147], [-0.008, 3.565, 4.385], [-6.295, 4.452, 4.39], [-7.558, 0.005, 4.391], [-6.295, 0.89, 4.391], [-1.271, 4.455, 4.401], [-5.032, 0.003, 4.403], [-5.032, 3.564, 4.399], [-3.778, 4.456, 4.408], [-1.262, 0.897, 4.408], [-2.526, 3.562, 4.409], [-2.519, 0.01, 4.421], [-3.775, 0.892, 4.428], [-7.55, 2.662, 5.623], [-6.292, 5.353, 5.632], [-6.288, 1.779, 5.635], [0.001, 6.239, 5.639], [-5.025, 6.239, 5.657], [-1.261, 5.36, 5.65], [-1.27, 1.782, 5.661], [-5.033, 2.664, 5.656], [-3.774, 5.343, 5.676], [-2.52, 2.674, 5.686], [-2.528, 6.238, 5.702], [-3.77, 1.786, 5.715], [-7.545, 3.556, 6.851], [-6.314, 4.45, 6.859], [-6.283, 0.898, 6.884], [-1.246, 4.469, 6.884], [-0.005, 0.008, 6.891], [-5.051, 3.548, 6.902], [-5.04, 0.011, 6.93], [-1.26, 0.879, 6.933], [-3.803, 4.42, 6.926], [-2.49, 3.583, 6.95], [-3.763, 0.893, 7.043], [-2.536, 7.112, 7.041], [-7.502, 2.676, 8.079], [-6.353, 5.339, 8.102], [-5.117, 6.227, 8.14], [-6.255, 1.765, 8.142], [-1.183, 1.791, 8.151], [-0.032, 6.256, 8.139], [-1.256, 5.317, 8.161], [-5.044, 2.706, 8.185], [-3.888, 5.267, 8.183], [-2.399, 2.724, 8.233], [-2.596, 6.063, 8.345], [-3.717, 1.933, 8.39], [-7.492, 3.596, 9.24], [-6.387, 4.459, 9.303], [-1.108, 4.442, 9.31], [-6.26, 0.837, 9.322], [-5.223, 3.646, 9.341], [-7.53, 0.098, 9.331], [-5.253, 6.993, 9.358], [-1.002, 1.056, 9.372], [-4.202, 4.566, 9.463], [-2.1, 3.496, 9.482], [-2.71, 6.372, 9.725], [-3.606, 1.654, 9.805], [-2.303, 0.602, 10.952], [-0.779, 2.75, 10.981], [-4.42, 6.048, 11.044], [-3.646, 3.233, 11.112], [-7.109, 6.635, 11.781], [-6.361, 4.054, 12.356], [-5.445, 1.359, 12.405], [-1.414, 5.16, 12.813], [-0.52, 1.601, 13.259], [-4.027, 4.869, 13.366], [-3.31, 0.356, 13.77], [-2.602, 2.998, 13.989], [-5.964, 6.379, 14.286], [-5.202, 2.751, 14.704], [-1.044, 6.614, 14.944], [-0.343, 3.956, 15.299], [-7.129, 1.31, 15.742], [-2.978, 5.096, 15.863], [-2.222, 1.594, 16.255], [-5.595, 4.862, 16.447], [-4.862, 0.392, 16.851], [-4.148, 3.042, 17.258], [-7.527, 6.301, 17.422], [-6.749, 2.795, 17.854], [-2.605, 6.589, 18.015], [-1.851, 3.941, 18.385], [-1.14, 1.26, 18.739], [-4.535, 5.151, 19.021], [-3.772, 1.555, 19.418], [-7.138, 4.896, 19.617]]}, "structure_relaxed_in_r2scan": {"lattice_angstrom": [[0.0, 7.121, 0.0], [-7.553, 0.0, 0.0], [-4.098, 0.566, 33.795]], "species": ["Nb", "Ga", "Nb", "Nb", "Ga", "Nb", "Ga", "Nb", "Nb", "Ga", "Nb", "N", "N", "N", "N", "N", "N", "N", "N", "N", "N", "N", "N", "C", "C", "C", "C", "C", "C", "C", "C", "C", "C", "C", "C", "C", "C", "C", "C", "C", "C", "C", "C", "C", "C", "C", "C", "C", "C", "C", "C", "C", "C", "C", "C", "C", "C", "C", "C", "C", "C", "C", "C", "C", "C", "C", "C", "C", "C", "C", "C", "C", "C", "C", "C", "C", "C", "C", "C", "C", "C", "C", "C", "C", "C", "C", "C", "C", "C", "C", "C", "C", "C", "C", "C", "C", "C", "C", "C", "C", "C", "C", "C", "C", "C", "C", "C", "C", "C", "C", "C", "C", "C", "C", "C", "C", "C", "C", "C", "C", "C", "C", "C", "C", "C", "C", "C", "C", "C", "C", "C", "C", "C", "C", "C", "C", "C", "C", "C", "C", "C", "C", "C", "C", "C", "C", "C", "C", "C", "C", "C", "C", "C", "C", "C", "C", "C", "C", "C", "C", "C", "C", "C", "C", "C", "C", "C", "C", "C", "C", "C", "C", "C", "C", "C", "C", "C", "C", "C", "C", "C", "C", "C", "C", "C", "C", "C", "C", "C", "C", "C", "N", "N", "N", "N", "N", "N", "N", "N", "N", "N", "N", "N", "Nb", "Ga", "Nb", "Nb", "Ga", "Nb", "Ga", "Nb", "Nb", "Ga", "Nb", "Ga", "Nb", "Nb", "Ga", "Nb", "Ga", "Nb", "Nb", "Ga", "Nb", "Ga", "Nb", "Nb", "Ga", "Nb", "Ga", "Nb", "Nb", "Ga"], "cartesian_positions_angstrom": [[-2.37, 7.024, -13.816], [-1.549, 2.486, -13.368], [-5.096, 5.776, -13.355], [-4.236, 2.258, -13.067], [-0.141, 6.174, -12.577], [-6.791, 3.599, -12.408], [-6.088, 0.868, -11.929], [-1.857, 4.481, -11.518], [-3.88, 6.547, -10.952], [-4.408, 3.579, -10.801], [-2.133, 1.512, -10.889], [-2.587, 3.38, -9.888], [-3.705, 1.055, -9.768], [-2.125, 6.464, -9.544], [-1.115, 5.479, -9.445], [-4.221, 5.19, -9.417], [-5.212, 2.753, -9.284], [-7.526, 2.614, -9.325], [-6.249, 1.863, -9.319], [-7.472, 6.247, -9.312], [-0.965, 1.653, -9.318], [-5.234, 6.114, -9.299], [-6.412, 5.343, -9.284], [-2.557, 3.702, -8.431], [-3.737, 0.754, -8.348], [-1.267, 4.513, -8.233], [-3.88, 4.475, -8.206], [-2.405, 7.103, -8.224], [-0.031, 3.563, -8.157], [-5.049, 7.075, -8.156], [-5.119, 3.552, -8.115], [-6.262, 0.901, -8.146], [-1.159, 0.884, -8.125], [-7.499, 7.097, -8.098], [-6.354, 4.466, -8.089], [-2.518, 2.668, -7.058], [-3.77, 1.778, -7.039], [-2.501, 6.218, -6.954], [-3.788, 5.345, -6.941], [-1.256, 5.339, -6.929], [-5.048, 2.658, -6.905], [-1.243, 1.788, -6.92], [-0.008, 2.68, -6.895], [-6.291, 1.772, -6.889], [-5.044, 6.227, -6.893], [-7.542, 6.227, -6.859], [-6.31, 5.338, -6.854], [-2.52, 3.553, -5.723], [-3.768, 0.89, -5.713], [-3.772, 4.446, -5.683], [-2.518, -0.002, -5.687], [-1.26, 4.442, -5.68], [-5.027, 3.55, -5.65], [-5.034, 0.007, -5.663], [-1.267, 0.898, -5.657], [-0.001, 3.557, -5.645], [-6.297, 0.892, -5.64], [-7.557, 0.007, -5.636], [-6.293, 4.442, -5.634], [-3.772, 1.778, -4.428], [-2.518, 2.665, -4.428], [-3.777, 5.336, -4.414], [-2.521, 6.228, -4.414], [-1.264, 5.336, -4.413], [-5.028, 2.666, -4.4], [-1.263, 1.778, -4.404], [-5.031, 6.236, -4.406], [-0.005, 2.668, -4.396], [-0.003, 6.23, -4.396], [-6.294, 1.782, -4.397], [-6.292, 5.339, -4.395], [0.0, 0.0, -3.147], [-1.259, 4.451, -3.147], [0.0, 3.561, -3.147], [-1.259, 0.89, -3.147], [-5.036, 0.0, -3.147], [-6.294, 4.451, -3.147], [-5.036, 3.561, -3.147], [-6.294, 0.89, -3.147], [-2.518, 0.0, -3.147], [-3.777, 4.451, -3.147], [-2.518, 3.561, -3.147], [-3.777, 0.89, -3.147], [-6.294, 1.78, -1.888], [0.0, 6.231, -1.888], [-6.294, 5.341, -1.888], [0.0, 2.67, -1.888], [-3.777, 1.78, -1.888], [-5.036, 6.231, -1.888], [-3.777, 5.341, -1.888], [-5.036, 2.67, -1.888], [-1.259, 1.78, -1.888], [-2.518, 6.231, -1.888], [-1.259, 5.341, -1.888], [-2.518, 2.67, -1.888], [-5.036, 3.561, -0.629], [-6.294, 0.89, -0.629], [-5.036, 0.0, -0.629], [-6.294, 4.451, -0.629], [-2.518, 3.561, -0.629], [-3.777, 0.89, -0.629], [-2.518, 0.0, -0.629], [-3.777, 4.451, -0.629], [0.0, 3.561, -0.629], [-1.259, 0.89, -0.629], [0.0, 0.0, -0.629], [-1.259, 4.451, -0.629], [-3.777, 5.341, 0.629], [-5.036, 2.67, 0.629], [-3.777, 1.78, 0.629], [-5.036, 6.231, 0.629], [-1.259, 5.341, 0.629], [-2.518, 2.67, 0.629], [-1.259, 1.78, 0.629], [-2.518, 6.231, 0.629], [-6.294, 5.341, 0.629], [-7.553, 2.67, 0.629], [-6.294, 1.78, 0.629], [-7.553, 6.231, 0.629], [-2.518, 0.0, 1.888], [-3.777, 4.451, 1.888], [-2.518, 3.561, 1.888], [-3.777, 0.89, 1.888], [0.0, 0.0, 1.888], [-1.259, 4.451, 1.888], [0.0, 3.561, 1.888], [-1.259, 0.89, 1.888], [-5.036, 0.0, 1.888], [-6.294, 4.451, 1.888], [-5.036, 3.561, 1.888], [-6.294, 0.89, 1.888], [-1.259, 1.78, 3.147], [-2.518, 6.231, 3.147], [-1.259, 5.341, 3.147], [-2.518, 2.67, 3.147], [-6.294, 1.78, 3.147], [-7.553, 6.231, 3.147], [-6.294, 5.341, 3.147], [-7.553, 2.67, 3.147], [-3.777, 1.78, 3.147], [-5.036, 6.231, 3.147], [-3.777, 5.341, 3.147], [-5.036, 2.67, 3.147], [-0.001, 3.559, 4.393], [-6.289, 4.451, 4.394], [-7.553, -0.0, 4.399], [-6.292, 0.89, 4.396], [-1.264, 4.45, 4.401], [-5.03, 0.002, 4.405], [-5.029, 3.556, 4.407], [-3.776, 4.452, 4.412], [-1.262, 0.888, 4.408], [-2.522, 3.56, 4.413], [-2.521, 0.003, 4.43], [-3.775, 0.891, 4.431], [-7.554, 2.659, 5.631], [-6.296, 5.349, 5.636], [-6.289, 1.778, 5.639], [-0.003, 6.238, 5.648], [-5.029, 6.239, 5.658], [-1.262, 5.348, 5.656], [-1.266, 1.768, 5.664], [-5.031, 2.662, 5.67], [-3.779, 5.339, 5.682], [-2.511, 2.672, 5.686], [-2.527, 6.231, 5.715], [-3.764, 1.783, 5.72], [-7.538, 3.557, 6.85], [-6.31, 4.454, 6.86], [-6.283, 0.905, 6.888], [-1.249, 4.461, 6.891], [0.001, 0.003, 6.898], [-5.043, 3.556, 6.91], [-5.043, 0.009, 6.926], [-1.25, 0.88, 6.937], [-3.794, 4.428, 6.94], [-2.494, 3.572, 6.946], [-3.772, 0.896, 7.051], [-2.534, 7.124, 7.042], [-7.5, 2.68, 8.082], [-6.349, 5.334, 8.096], [-5.113, 6.226, 8.142], [-6.25, 1.763, 8.149], [-1.181, 1.786, 8.154], [-0.03, 6.256, 8.152], [-1.258, 5.312, 8.171], [-5.039, 2.715, 8.196], [-3.887, 5.283, 8.201], [-2.399, 2.723, 8.238], [-2.592, 6.073, 8.369], [-3.716, 1.944, 8.414], [-7.494, 3.595, 9.245], [-6.402, 4.454, 9.283], [-1.112, 4.426, 9.312], [-6.249, 0.831, 9.315], [-5.229, 3.657, 9.359], [-7.524, 0.102, 9.336], [-5.234, 6.997, 9.351], [-0.99, 1.045, 9.373], [-4.21, 4.582, 9.488], [-2.103, 3.485, 9.49], [-2.704, 6.402, 9.754], [-3.637, 1.674, 9.835], [-2.35, 0.649, 10.969], [-0.767, 2.777, 11.009], [-4.46, 6.043, 11.072], [-3.692, 3.267, 11.153], [-7.144, 6.637, 11.646], [-6.362, 4.067, 12.345], [-5.465, 1.373, 12.356], [-1.438, 5.2, 12.797], [-0.533, 1.591, 13.221], [-4.053, 4.895, 13.393], [-3.35, 0.376, 13.738], [-2.601, 3.011, 13.946], [-5.994, 6.442, 14.245], [-5.216, 2.762, 14.67], [-1.054, 6.638, 14.919], [-0.341, 3.98, 15.261], [-7.146, 1.35, 15.721], [-2.958, 5.101, 15.839], [-2.226, 1.647, 16.207], [-5.592, 4.898, 16.404], [-4.874, 0.428, 16.82], [-4.15, 3.076, 17.224], [-7.515, 6.326, 17.411], [-6.74, 2.831, 17.843], [-2.618, 6.625, 17.945], [-1.854, 3.981, 18.38], [-1.151, 1.299, 18.689], [-4.519, 5.162, 19.001], [-3.789, 1.564, 19.349], [-7.118, 4.938, 19.623]]}}], "notes_on_the_results": {"notes": ["the search could add or remove atoms at the chemical potentials given, as if from a reservoir, and the interface energy includes what that gained; had the two crystals been their only source, with pure elements left over, the same cells would give 5.96 J/m², or less if those elements reacted in turn"]}, "run_times": ["structure search with the learned potential PET-MAD (233 atoms): 2,100 s on 16 vCPUs (AMD EPYC).", "r²SCAN relaxation in our DFT code (233 atoms): 406 s on 16 vCPUs (Intel Xeon).", "r²SCAN single point in our DFT code (233 atoms): 1,279 s on 16 vCPUs (Intel Xeon)."]}